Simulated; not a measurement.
{"formula": "Sr2Au4Ge3Si", "space_group": "P-4m2", "property": "surface energy and work function", "of": {"face": "(1 0 0)", "terminations": ["SrAu2GeSi, with SrAu2Ge2 at 2.24 Å beneath it as cut", "SrAu2Ge2, with SrAu2GeSi at 2.24 Å beneath it as cut"]}, "method": {"name": "r²SCAN on a slab", "program": "dft", "known_error": "In our r²SCAN tests, work functions were 0.2 eV too low on average and up to 0.7 (37 faces of 16 crystals), and five elements' mean surface energies within 21% of measurement; compounds' are untested."}, "notes": ["The surface stress is rough: in our test on one face of a metal, it went from 0.8 to 1.9 N/m with the mesh and the thickness.", "The cut breaks 12.7 Sr–Au (3.44 to 3.45 Å), 10.6 Sr–Ge (3.39 to 3.47 Å), 6.3 Au–Ge (2.59 to 2.64 Å), 4.2 Au–Au (3.16 Å), 2.1 Au–Si (2.59 Å) and 2.1 Sr–Si (3.47 Å) bonds per nm², besides 4.2 Ge–Si (3.16 Å) contacts, for the two new faces together.", "The slab's two sides differ, so its energy and stress are their means, and any pair of numbers is in the order of the terminations.", "The slab is bare and stoichiometric. A learned potential (PET-OMat) chose its cut and starting positions, from which r²SCAN relaxed it, with its middle held. A reconstruction may have been missed, and no other thickness was tried.", "The values leave out spin–orbit coupling."], "structure": {"cell": {"a": 4.475, "c": 10.562}, "sites": [["Sr", "2g", 0, 0.5, 0.2484], ["Au", "1a", 0, 0, 0], ["Au", "1b", 0.5, 0.5, 0], ["Au", "2g", 0, 0.5, 0.623], ["Ge", "1c", 0.5, 0.5, 0.5], ["Ge", "2g", 0, 0.5, 0.8666], ["Si", "1d", 0, 0, 0.5]], "relaxed_in": "r²SCAN", "starting_structure": "a calculated one from the Alexandria database", "slab": {"atoms": 30, "thickness_A": 13.4, "surface_cell": {"a": 4.48, "b": 10.56, "gamma": 90.0}}}, "values": {"mean_surface_energy_J_per_m2": 0.81, "work_function_eV": [4.05, 3.98], "mean_tensile_surface_stress_averaged_over_directions_N_per_m": 1.8, "outer_atoms_move_out_from_slab_middle_A": [{"Sr": -0.08, "Au": {"least": -0.14, "greatest": 0.0}, "Ge": 0.17, "Si": 0.07}, {"Sr": -0.09, "Au": -0.16, "Ge": 0.17}]}, "ground_state": {"method": "r²SCAN", "program": "dft", "energy_above_hull_meV_per_atom": 37, "magnetic_order": "none"}, "run_times": {"this_property": ["The learned potential PET-OMat, first guess at the structure, which DFT may not use (10 atoms): 12 s on 4 vCPUs (AMD EPYC).", "The learned potential PET-OMat, screening and relaxations of candidate slabs, 3 runs (at most 112 atoms): from 38 s (1 face) to 5.2 min (13 faces) on 16 vCPUs (AMD EPYC), summing to 6.6 min.", "r²SCAN relaxation in a fixed cell, 5 runs (cell with vacuum): from 62 s (20 atoms, 81 k-points, 5 steps) to 3.2 min (40 atoms, 18 k-points, 6 steps) on 16 vCPUs (Intel Xeon), summing to 11 min.", "r²SCAN single point, 9 runs: from 22 s (10 atoms, 1,183 k-points) to 3.8 min (40 atoms, 81 k-points, cell with vacuum) on 16 vCPUs, summing to 16 min.", "Together these used 8.9 vCPU-hours.", "These runs were for 5 cuts of its faces together."]}}